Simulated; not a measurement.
{"formula": "CaIr2SiAs", "space_group": "P4/nmm", "property": "Bader charges", "method": {"name": "r²SCAN, with Bader's analysis of the density", "program": "our DFT code", "known_error": "In our tests on over 100 crystals, our DFT code's and VASP's mean charges of an element differed by 0.01 e in the median, and by about 0.3 e at most, in perchlorates, where our DFT code's match a calculation with all the electrons."}, "notes": ["Sites are numbered by element in the order of the structure's list, and are given only where an element's atoms differ by 0.05 e or more.", "A Bader charge is not an oxidation state: in a salt it's usually smaller, and in an alloy it also counts how the atoms share the space.", "Our own script averages the atoms' charges, and gives any maximum of the density on a bond between two like atoms of a non-metal or metalloid to those atoms.", "Electrons between the atoms, as in an electride, count as an atom's unless the density has a maximum there.", "The values leave out spin–orbit coupling."], "structure": {"origin_choice": 2, "cell": {"a": 4.255, "c": 9.601}, "sites": [["Ca", "2c", 0.25, 0.25, 0.2537], ["Ir", "2a", 0.75, 0.25, 0], ["Ir", "2c", 0.25, 0.25, 0.6273], ["Si", "2c", 0.25, 0.25, 0.8745], ["As", "2b", 0.75, 0.25, 0.5]], "relaxed_in": "r²SCAN", "starting_structure": "a calculated one, made by putting other elements into a structure from the Materials Project or the Crystallography Open Database and relaxing it with the learned potential PET-OMat"}, "values": {"mean_charges_e": {"Ca": 1.43, "Ir": -1.27, "Si": 1.1, "As": 0.0}, "charges_of_unlike_sites_e": {"Ir1": -1.39, "Ir2": -1.15}, "mean_basin_volumes_Å3": {"Ca": 12.7, "Ir": 23.3, "Si": 11.3, "As": 16.3}}, "ground_state": {"method": "r²SCAN", "program": "our DFT code", "energy_above_hull_meV_per_atom": 92, "magnetic_order": "none"}, "run_times": {"this_property": ["Our DFT code, r²SCAN single point with Bader charges (10 atoms, 512 k-points): 37 s on 4 vCPUs (AMD EPYC)."]}}